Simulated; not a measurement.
{"formula": "TiAl3", "space_group": "I4/mmm", "property": "surface energy and work function", "of": {"face": "(1 0 1)", "termination": "half a plane of Al, with Al at 0.47 Å, Al at 0.94 Å and Ti at 1.44 Å beneath it as cut"}, "method": {"name": "r²SCAN on a slab", "program": "dft", "known_error": "In our r²SCAN tests, work functions were 0.2 eV too low on average and up to 0.7 (37 faces of 16 crystals), and five elements' mean surface energies within 21% of measurement; compounds' are untested."}, "notes": ["The surface stress is rough: in our test on one face of a metal, it went from 0.8 to 1.9 N/m with the mesh and the thickness.", "The cut leaves half of one plane on each side, and a face that ends in a whole plane can have very different values.", "The cut breaks 30.3 Al–Al (2.74 to 2.84 Å) and 24.3 Ti–Al (2.74 to 2.91 Å) bonds per nm², for the two new faces together.", "The slab is bare and stoichiometric. A learned potential (PET-OMat) chose its cut and starting positions, from which r²SCAN relaxed it. A reconstruction may have been missed, and no other thickness was tried.", "The remaining notes are on the crystal's structure and ground state.", "A crystal with this formula and space group has been made, but this one began from another, predicted structure, and needn't have the same arrangement of atoms."], "structure": {"cell": {"a": 3.876, "c": 16.557}, "sites": [["Ti", "4e", 0, 0, 0.1192], ["Al", "4c", 0, 0.5, 0], ["Al", "4d", 0, 0.5, 0.25], ["Al", "4e", 0, 0, 0.375]], "relaxed_in": "r²SCAN", "starting_structure": "a calculated one from the Alexandria database", "slab": {"atoms": 48, "thickness_A": 11.3, "surface_cell": {"a": 3.88, "b": 17.0, "gamma": 90.0}}}, "values": {"surface_energy_J_per_m2": 1.94, "work_function_eV": 4.47, "tensile_surface_stress_averaged_over_directions_N_per_m": 2.1, "outer_atoms_move_out_from_slab_middle_A": {"Al": 0.05}}, "ground_state": {"method": "r²SCAN", "program": "dft", "energy_above_hull_meV_per_atom": 0, "magnetic_order": "none"}, "notes_on_the_results": {"notes": ["Another cut of this face gives 1.95 J/m², as the mean of its two sides.", "Another cut of this face gives 1.89 J/m², as the mean of its two sides."]}, "run_times": {"this_property": ["The learned potential PET-OMat, first guess at the structure, which DFT may not use (8 atoms): 9 s on 4 vCPUs (AMD EPYC).", "The learned potential PET-OMat, screening and relaxations of candidate slabs, 3 runs (at most 112 atoms): from 30 s (1 face) to 2.3 min (14 faces) on 16 vCPUs, summing to 3.4 min.", "r²SCAN relaxation in a fixed cell, 5 runs (cell with vacuum): from 12 s (16 atoms, 100 k-points, 5 steps) to 59 s (48 atoms, 25 k-points, 6 steps) on 16 vCPUs (AMD EPYC), summing to 3.0 min.", "r²SCAN single point, 7 runs: from 17 s (16 atoms, 1,008 k-points) to 69 s (48 atoms, 49 k-points, cell with vacuum) on 16 vCPUs (AMD EPYC), summing to 4.4 min.", "r²SCAN single point, 3 runs: from 29 s (16 atoms, 196 k-points, cell with vacuum) to 55 s (8 atoms, 1,764 k-points) on 4 vCPUs (AMD EPYC), summing to 1.9 min.", "Together these used 3.0 vCPU-hours.", "These runs were for 5 cuts of its faces together."]}}